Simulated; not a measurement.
{"formula": "ZrTiSe", "space_group": "P4/nmm", "property": "plasma frequency and Fermi velocity", "method": {"name": "r²SCAN", "program": "The DFT code and BoltzTraP2 26.3.1", "known_error": "In our tests on 28 metals, its plasma frequencies missed the measured ones by 13% in the median and were mostly too high, most of all in the magnets Fe and FeSn, at 1.7 and 2.6 times the measured."}, "notes": ["BoltzTraP2 interpolated the bands from 165 irreducible k-points. The sums over the Fermi surface are at 300 K, without spin–orbit coupling. The plasma frequency is Drude's, unscreened. All electrons are taken to have one mean free path λ, which isn't calculated. Correlations that make electrons heavier are left out."], "structure": {"origin_choice": 2, "cell": {"a": 3.658, "c": 8.93}, "sites": [["Zr", "2c", 0.25, 0.25, 0.233], ["Ti", "2c", 0.25, 0.25, 0.5581], ["Se", "2c", 0.25, 0.25, 0.8656]], "relaxed_in": "r²SCAN", "starting_structure": "a calculated one from the Alexandria database"}, "values": {"plasma_frequency_eV": 2.46, "rms_fermi_velocity_1e5_m_per_s": 3.0, "resistivity_times_mean_free_path_1e-16_ohm_m2": 28.5, "lowest_plasma_frequency_eV": 1.53, "highest_plasma_frequency_eV": 2.81, "resistivity_times_mean_free_path_along_best_axis_1e-16_ohm_m2": 21.7, "resistivity_times_mean_free_path_along_worst_axis_1e-16_ohm_m2": 74.8}, "ground_state": {"method": "r²SCAN", "program": "dft", "energy_above_hull_meV_per_atom": 67, "magnetic_order": "none"}, "notes_on_the_results": {"notes": ["The plasma frequency is 2.81 eV in the ab plane and 1.53 along c, with a root mean square of 2.46. On their own k-mesh, these sums have 0.51 states per eV and atom at the Fermi level.", "The resistivity times λ is 21.7 × 10⁻¹⁶ Ω m² in the ab plane and 74.8 along c, with a harmonic mean of 28.5."]}, "run_times": {"this_property": ["r²SCAN single point with band energies, 2 runs (6 atoms, 384 k-points): 13 s (bands at 72 k-points) and 15 s (bands at 165 k-points) on 4 vCPUs (Intel Xeon).", "r²SCAN single point with band energies (6 atoms, 384 k-points, bands at 320 k-points): 12 s on 16 vCPUs (Intel Xeon).", "BoltzTraP2, band interpolation and Boltzmann transport, 2 runs (6 atoms): 2 s (4 bands, 72 irreducible k-points) and 3 s (5 bands, 165 irreducible k-points) on 4 vCPUs (AMD EPYC).", "Together these used 5.4 vCPU-minutes."]}}